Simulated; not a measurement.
{"material": "amorphous SiO₂/largely crystalline HfO₂ with an oxide layer of 50% Eu and 50% Rb", "family": "dipole layers between amorphous silica and largely crystalline hafnia", "design": {"dopant": "Eu", "codopant": "Rb", "share": 50}, "added_cations_1e14_per_cm2": {"Eu": 3.63, "Rb": 3.63}, "method": "Learned potentials made this structure. NEP89 quenched the two films, and PET-MAD relaxed them, and then, with every mass set to 25 u, melted the middle of the stack at 5000 K, held it at 3200 K for 4.5 ps, cooled it to 1400 K in 9 ps and then to 100 K, and relaxed it. r²SCAN in VASP at 420 eV (PAW, Γ point, dipole correction) then relaxed it for up to 12 steps, towards 0.12 eV/Å. Atoms tagged 0 stayed where the potentials put them, and those tagged 2 moved as one body. A threshold shift is the vacuum step of a blank, which is the same stack with a layer of HfO₂, less this stack's. The learned potential is poor for open 4f shells, so it melted Y in place of Eu, and only the DFT relaxation tells the two apart. There Eu is trivalent, with its 4f electrons held in the core, so their levels are left out of the gap. Our DFT code has no PAW file of Eu, Gd or Yb with 4f in the core, so VASP calculated these cells. The undoped ones are our DFT code's.", "check_against_measurements": "This method missed its check: for six elements, differences between mean shifts were 0.32 V off, where 0.25 was allowed and predicting no change gives 0.44. That supports a large change's direction, and not its size. The other quantities are unchecked. No measured shift was compared for Eu. No measured shift was compared for Rb.", "limits": "There is no silicon channel, gate metal or fixed charge, and the layer was put at the interface by hand. The potentials have no explicit long-range electrostatics. PET-MAD's energies favour large dipoles more than r²SCAN's do, so it probably exaggerates differences between layers. The slab's free faces can set its gap. The melt's height is fixed by an assumed volume for each oxide, which the added thickness mostly repeats.", "note": "This is one small glass. Its step scatters from glass to glass by 0.6 to 1.2 V, depending on the layer, so only the mean of many is a prediction. A state's shares are of its weight inside VASP's PAW spheres, and another division would give other shares.", "zero_of_the_shifts": "The blank only adds HfO₂ to HfO₂, which should shift nothing, yet its vacuum step lies 0.26 ± 0.05 V from that of the stack with no layer, for an unknown cause. So the zero of these shifts is unsure by about that much, and those from the blank were mostly more negative than the measured ones.", "threshold_shift_of_all_cells_V": {"mean": -1.35, "standard_error": 0.097, "cells": 124, "mean_from_the_stack_with_no_layer": -1.085}, "r2SCAN": {"vacuum_step_hafnia_less_silica_eV": 0.91, "slab_gap_eV": 3.299, "highest_filled_state_shares": {"Si": 0.0, "O": 0.92, "Hf": 0.06, "Rb": 0.0, "Eu": 0.02}, "lowest_empty_state_shares": {"Si": 0.43, "O": 0.56, "Hf": 0.0, "Rb": 0.02, "Eu": 0.0}, "threshold_shift_V": -2.776, "largest_force_left_eV_per_angstrom": 0.188, "dopants": {"Eu": {"effective_coordination_number": 5.67, "oxygen_bond_angstrom": 2.348, "share_of_its_oxygens_on_Si": 0.41, "share_of_its_oxygens_on_Hf": 0.76}, "Rb": {"effective_coordination_number": 7.46, "oxygen_bond_angstrom": 2.984, "share_of_its_oxygens_on_Si": 0.55, "share_of_its_oxygens_on_Hf": 0.55}}, "Si_O_Si_bridges": 41, "oxygens_on_one_Si": 14, "O_O_bonds": 0}, "structure_from_the_learned_potentials": {"cell_angstrom": [10.5, 10.5, 29.0], "elements": "Si O O O O Si O Si O O O O O O O O Si O O O O Si Si O Si Si Si Si O O O O O O O O O Si O O O Si Si O O O Si O Si Si Si Si O O Si O O O O O O O Si Si O O Si Si O Si O O O O O O O Hf O O O O O O Hf Hf Hf Hf Hf Hf Hf O O Hf Hf Hf Hf Hf Hf Hf Hf Hf Hf O O O O O Hf O O O Hf O O Hf O O O O O O O O O O O O O Hf O O Hf O O O O O Hf O O O O O Rb O O Eu Eu O Eu Rb Rb Eu O O O O Rb O", "tags": "0000011001100101111111111000100010000001101111100111010010010100111111102211121211121211122221211111122122122111212211122212221222112222111221121111111111111111", "positions_angstrom": [[9.438, 1.567, 7.15], [3.667, 6.087, 7.31], [10.252, 8.343, 5.53], [7.912, 2.169, 7.303], [0.241, 3.894, 8.432], [0.39, 9.36, 19.828], [6.386, 2.934, 10.985], [0.986, 3.529, 7.058], [6.335, 0.138, 7.065], [6.717, 5.532, 11.222], [5.808, 0.172, 11.19], [3.45, 8.221, 8.833], [4.907, 9.695, 5.173], [1.41, 2.064, 10.377], [9.073, 8.654, 8.029], [9.302, 1.411, 12.895], [10.056, 9.352, 14.782], [8.665, 4.108, 10.102], [0.543, 5.192, 10.728], [5.591, 9.299, 13.587], [9.36, 8.76, 20.316], [6.297, 6.892, 10.461], [7.509, 4.08, 11.246], [10.156, 9.188, 13.125], [10.002, 4.865, 9.534], [6.342, 1.71, 7.42], [2.511, 9.424, 8.243], [1.383, 8.343, 5.733], [0.297, 8.919, 18.211], [2.467, 2.821, 7.18], [5.47, 8.047, 7.113], [5.261, 2.635, 6.604], [8.91, 2.781, 14.962], [9.355, 0.16, 6.37], [1.267, 4.969, 6.384], [10.402, 2.577, 6.294], [9.43, 6.233, 8.77], [3.481, 10.419, 5.585], [10.253, 1.352, 8.544], [1.747, 10.209, 9.397], [5.227, 6.409, 9.317], [2.72, 5.62, 6.063], [1.251, 4.831, 12.211], [8.688, 9.925, 15.403], [5.758, 1.705, 8.936], [5.64, 7.984, 11.448], [2.528, 2.248, 11.573], [7.583, 8.795, 5.785], [6.082, 9.27, 6.25], [5.532, 1.625, 10.55], [6.239, 9.398, 12.126], [8.992, 7.684, 9.303], [2.229, 6.995, 5.3], [10.085, 0.105, 10.83], [9.071, 9.065, 6.441], [2.196, 9.582, 5.014], [2.169, 1.35, 12.804], [1.453, 8.596, 7.339], [3.56, 4.339, 5.397], [7.42, 7.636, 9.628], [3.37, 10.364, 7.225], [9.73, 8.152, 10.663], [4.518, 7.212, 8.122], [3.714, 2.834, 6.084], [7.841, 9.382, 11.991], [6.746, 1.759, 13.675], [9.425, 9.416, 11.71], [8.238, 2.404, 13.527], [2.589, 3.884, 11.784], [0.586, 0.806, 9.81], [3.976, 1.919, 10.867], [3.457, 1.497, 5.154], [0.322, 9.865, 21.959], [3.827, 2.091, 22.167], [2.094, 1.756, 17.796], [9.536, 1.575, 17.532], [4.173, 3.606, 18.008], [7.325, 0.619, 23.548], [3.319, 5.035, 15.979], [7.321, 9.865, 21.961], [7.24, 0.355, 19.098], [7.825, 8.659, 17.853], [5.763, 3.903, 15.49], [5.573, 7.026, 23.979], [7.553, 4.58, 19.826], [3.825, 0.617, 23.546], [5.808, 1.912, 15.391], [2.888, 3.04, 16.489], [7.953, 0.245, 17.155], [2.074, 8.456, 22.443], [9.074, 3.209, 22.463], [9.072, 4.583, 23.932], [2.075, 1.769, 23.983], [1.692, 8.546, 16.684], [5.574, 8.456, 22.443], [8.796, 3.536, 16.833], [5.083, 8.785, 15.484], [5.189, 5.218, 16.854], [7.392, 9.096, 19.738], [3.81, 4.432, 19.792], [3.676, 7.653, 19.538], [7.323, 5.876, 23.558], [3.823, 5.876, 23.557], [1.828, 8.602, 20.301], [9.073, 7.025, 23.978], [5.572, 9.83, 23.91], [0.826, 10.243, 15.285], [2.072, 4.583, 23.932], [5.575, 3.208, 22.464], [10.422, 7.892, 15.405], [3.361, 8.645, 17.912], [5.639, 3.666, 20.353], [0.323, 5.875, 23.556], [2.498, 6.03, 19.894], [3.822, 4.616, 21.978], [0.324, 0.619, 23.546], [9.335, 5.337, 16.067], [1.127, 3.352, 15.674], [9.027, 3.404, 20.319], [0.323, 4.617, 21.977], [5.573, 4.584, 23.932], [7.324, 4.618, 21.977], [10.393, 3.986, 18.156], [0.324, 2.094, 22.168], [9.076, 9.828, 23.911], [2.072, 7.025, 23.977], [5.949, 10.405, 16.297], [3.824, 7.339, 22.162], [0.323, 7.339, 22.16], [9.074, 8.455, 22.444], [1.984, 3.386, 20.184], [5.5, 8.452, 20.245], [2.076, 3.208, 22.463], [9.075, 1.768, 23.985], [7.323, 7.339, 22.16], [7.326, 2.094, 22.169], [4.811, 6.054, 18.847], [1.178, 6.683, 17.136], [0.531, 2.132, 18.831], [5.577, 1.768, 23.986], [2.075, 9.83, 23.912], [8.854, 6.106, 19.466], [7.202, 4.532, 17.842], [3.819, 9.864, 21.958], [3.721, 4.158, 9.335], [5.666, 6.978, 15.97], [0.385, 3.955, 13.212], [9.344, 7.084, 17.373], [0.52, 1.856, 14.188], [3.17, 8.541, 15.251], [0.413, 5.252, 19.855], [4.35, 0.829, 19.348], [4.597, 5.419, 13.427], [0.91, 5.48, 15.171], [1.773, 6.103, 13.036], [7.168, 2.077, 16.843], [8.041, 3.84, 12.718], [0.475, 0.45, 19.779], [2.486, 8.897, 12.562], [3.838, 1.785, 15.355]]}, "structure_after_r2SCAN": {"cell_angstrom": [10.5, 10.5, 29.0], "elements": "Si O O O O Si O Si O O O O O O O O Si O O O O Si Si O Si Si Si Si O O O O O O O O O Si O O O Si Si O O O Si O Si Si Si Si O O Si O O O O O O O Si Si O O Si Si O Si O O O O O O O Hf O O O O O O Hf Hf Hf Hf Hf Hf Hf O O Hf Hf Hf Hf Hf Hf Hf Hf Hf Hf O O O O O Hf O O O Hf O O Hf O O O O O O O O O O O O O Hf O O Hf O O O O O Hf O O O O O Rb O O Eu Eu O Eu Rb Rb Eu O O O O Rb O", "tags": "0000011001100101111111111000100010000001101111100111010010010100111111102211121211121211122221211111122122122111212211122212221222112222111221121111111111111111", "positions_angstrom": [[9.438, 1.567, 7.15], [3.667, 6.087, 7.31], [10.252, 8.343, 5.53], [7.912, 2.169, 7.303], [0.241, 3.894, 8.432], [0.78, 9.702, 19.801], [6.364, 2.986, 10.982], [0.986, 3.529, 7.058], [6.335, 0.138, 7.065], [6.765, 5.576, 11.198], [5.89, 0.209, 11.256], [3.45, 8.221, 8.833], [4.907, 9.695, 5.173], [1.396, 2.04, 10.405], [9.073, 8.654, 8.029], [9.49, 1.477, 12.806], [10.248, 9.428, 14.752], [8.643, 4.101, 10.032], [0.539, 5.209, 10.692], [5.612, 9.368, 13.691], [9.774, 8.987, 20.207], [6.311, 6.949, 10.482], [7.523, 4.107, 11.213], [10.284, 9.197, 13.101], [9.995, 4.863, 9.521], [6.342, 1.71, 7.42], [2.511, 9.424, 8.243], [1.383, 8.343, 5.733], [0.78, 9.325, 18.168], [2.467, 2.821, 7.18], [5.47, 8.047, 7.113], [5.261, 2.635, 6.604], [9.068, 2.844, 14.86], [9.355, 0.16, 6.37], [1.267, 4.969, 6.384], [10.402, 2.577, 6.294], [9.43, 6.233, 8.77], [3.481, 10.419, 5.585], [10.253, 1.352, 8.544], [1.745, 10.219, 9.383], [5.231, 6.455, 9.341], [2.72, 5.62, 6.063], [1.377, 4.9, 12.105], [8.947, 10.152, 15.339], [5.819, 1.693, 8.949], [5.692, 8.036, 11.498], [2.585, 2.285, 11.517], [7.583, 8.795, 5.785], [6.082, 9.27, 6.25], [5.572, 1.627, 10.569], [6.282, 9.442, 12.246], [8.991, 7.684, 9.309], [2.229, 6.995, 5.3], [10.037, 0.054, 10.764], [9.071, 9.065, 6.441], [2.196, 9.582, 5.014], [2.331, 1.44, 12.808], [1.453, 8.596, 7.339], [3.56, 4.339, 5.397], [7.411, 7.678, 9.603], [3.37, 10.364, 7.225], [9.714, 8.115, 10.686], [4.518, 7.212, 8.122], [3.714, 2.834, 6.084], [7.89, 9.373, 12.1], [6.909, 1.798, 13.652], [9.456, 9.394, 11.735], [8.398, 2.435, 13.442], [2.67, 3.928, 11.61], [0.572, 0.799, 9.818], [3.991, 1.879, 10.765], [3.457, 1.497, 5.154], [0.738, 10.112, 21.837], [4.242, 2.338, 22.045], [2.224, 2.139, 17.874], [9.732, 1.816, 17.403], [4.487, 3.84, 17.957], [7.741, 0.866, 23.426], [3.556, 5.24, 15.974], [7.737, 10.112, 21.839], [7.593, 0.576, 19.029], [8.12, 8.881, 17.781], [6.017, 4.083, 15.397], [5.989, 7.272, 23.857], [7.937, 4.721, 19.739], [4.24, 0.864, 23.424], [5.976, 2.078, 15.363], [3.084, 3.276, 16.529], [8.121, 0.432, 17.067], [2.489, 8.703, 22.322], [9.49, 3.456, 22.341], [9.488, 4.83, 23.81], [2.491, 2.016, 23.861], [1.826, 8.616, 16.647], [5.99, 8.702, 22.321], [8.956, 3.714, 16.663], [5.07, 8.905, 15.692], [5.456, 5.374, 16.792], [7.795, 9.329, 19.682], [4.177, 4.727, 19.736], [4.107, 7.94, 19.4], [7.739, 6.122, 23.436], [4.239, 6.123, 23.435], [2.275, 8.958, 20.178], [9.489, 7.271, 23.856], [5.988, 10.077, 23.788], [1.087, 10.243, 15.206], [2.487, 4.83, 23.81], [5.99, 3.454, 22.342], [10.574, 7.982, 15.429], [3.821, 8.803, 17.638], [6.032, 3.917, 20.236], [0.739, 6.122, 23.434], [2.935, 6.376, 19.836], [4.237, 4.862, 21.856], [0.74, 0.866, 23.424], [9.464, 5.43, 15.738], [1.336, 3.539, 15.661], [9.442, 3.531, 20.208], [0.738, 4.864, 21.855], [5.989, 4.831, 23.81], [7.74, 4.864, 21.855], [10.443, 4.325, 18.016], [0.74, 2.341, 22.046], [9.492, 10.075, 23.789], [2.488, 7.272, 23.855], [6.154, 10.585, 16.254], [4.24, 7.586, 22.04], [0.738, 7.585, 22.038], [9.49, 8.701, 22.322], [2.366, 3.763, 20.094], [5.898, 8.691, 20.128], [2.491, 3.455, 22.341], [9.49, 2.014, 23.863], [7.739, 7.585, 22.038], [7.741, 2.34, 22.047], [5.164, 6.311, 18.727], [1.221, 6.803, 17.28], [0.554, 2.451, 18.793], [5.992, 2.015, 23.864], [2.49, 10.077, 23.79], [9.069, 6.338, 19.52], [7.539, 4.88, 17.723], [4.235, 10.111, 21.836], [3.948, 4.112, 9.27], [5.876, 7.171, 15.95], [0.573, 4.054, 13.181], [9.336, 6.995, 17.283], [0.698, 1.93, 14.264], [3.247, 8.426, 15.162], [0.823, 5.65, 19.704], [4.612, 1.109, 19.271], [4.726, 5.749, 13.448], [1.121, 5.648, 15.051], [1.942, 6.21, 12.836], [7.336, 2.288, 16.798], [8.154, 3.866, 12.638], [0.637, 0.796, 19.743], [2.664, 9.044, 12.576], [4.01, 1.971, 15.435]]}, "run_times": ["melt and quench of 2 cells with the learned potential PET-MAD, 64 runs (160 atoms): 1,997 to 6,272 s each on 4 vCPUs (AMD EPYC, Intel Xeon).", "r²SCAN relaxation in VASP, 124 runs (160 atoms): 859 to 5,820 s each on 16 vCPUs (AMD EPYC, Intel Xeon).", "HSE06 single point in VASP, 4 runs (160 atoms): 1,174 to 1,704 s each on 16 vCPUs (AMD EPYC).", "r²SCAN relaxation in VASP, with no result as it passed its time limit: 24,004 s on 16 vCPUs (AMD EPYC)."]}